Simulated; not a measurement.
{"formula": "Au3GaBi2", "space_group": "Imm2", "property": "Bader charges", "method": {"name": "r²SCAN, with Bader's analysis of the density", "program": "our DFT code", "known_error": "In our tests on over 100 crystals, our DFT code's and VASP's mean charges of an element differed by 0.01 e in the median, and by about 0.3 e at most, in perchlorates, where our DFT code's match a calculation with all the electrons."}, "notes": ["Sites are numbered by element in the order of the structure's list, and are given only where an element's atoms differ by 0.05 e or more.", "A Bader charge is not an oxidation state: in a salt it's usually smaller, and in an alloy it also counts how the atoms share the space.", "Our own script averages the atoms' charges, and gives any maximum of the density on a bond between two like atoms of a non-metal or metalloid to those atoms.", "Electrons between the atoms, as in an electride, count as an atom's unless the density has a maximum there.", "The values leave out spin–orbit coupling."], "structure": {"cell": {"a": 4.06, "b": 15.522, "c": 4.255}, "sites": [["Au", "2a", 0, 0, 0], ["Au", "4d", 0, 0.3756, 0.2845], ["Ga", "2b", 0, 0.5, 0.8787], ["Bi", "4d", 0, 0.1784, 0.3054]], "relaxed_in": "r²SCAN", "starting_structure": "a calculated one from the Alexandria database"}, "values": {"mean_charges_e": {"Au": -0.58, "Ga": 0.66, "Bi": 0.54}, "charges_of_unlike_sites_e": {"Au1": -0.5, "Au2": -0.62}, "mean_basin_volumes_Å3": {"Au": 22.9, "Ga": 14.5, "Bi": 25.4}}, "ground_state": {"method": "r²SCAN", "program": "our DFT code", "energy_above_hull_meV_per_atom": 68, "magnetic_order": "none"}, "run_times": {"this_property": ["Our DFT code, r²SCAN single point with Bader charges (6 atoms, 720 k-points): 43 s on 4 vCPUs (AMD EPYC)."]}}